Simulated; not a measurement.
{"formula": "SrRuTeO6", "space_group": "P312", "property": "lattice thermal conductivity", "of": {"temperature_K": 600}, "method": {"name": "the phonons' Boltzmann equation with three-phonon, four-phonon and isotope scattering but none by spins, and wave-like tunnelling between branches, on forces from r²SCAN", "program": "The DFT code, phono3py 4.13 and FourPhonon 1.3, with our own scripts for the force constants", "known_error": "In our test of r²SCAN near 300 K on 7 crystals with such strongly damped phonons, it was typically a factor of 1.4 from the measured value, and mostly too low. None of those was a metal or a magnet, or held hydrogen."}, "notes": ["The crystal is taken as perfectly ordered, and any mixing of its elements on one kind of site, as in a solid solution, would usually lower the conductivity, and greatly if their masses differ widely.", "The conductivity is a mean over directions, for the perfect lattice as it is at 0 K, whether or not that survives to this temperature.", "The force constants were fitted to the forces in 78 randomly displaced supercells, with Born charges found by perturbation theory with PBEsol+U, on the crystal as relaxed in that, with a U of 3.5 eV on Ru.", "The forces are those of the antiferromagnetic state that was calculated, at 0 K. Heat that the spins carry is left out, and so is their scattering of phonons. That scattering would lower the lattice's part, above all where the spins are disordered. In our test at 300 K, MnF₂, MnO and MnTe, and NiO and Fe₂O₃ with a U, came out at 0.7 to 1.4 times their measured conductivities, but Cr₂O₃ at 3.4 times.", "The strongest bonds set the cubic forces' share, which says little of a loosely held atom.", "The carriers' medians are weighted by the heat that each mode carries, and that of the free path needn't be the product of the other two. These medians follow whichever modes still carry the heat, so more scattering can raise them.", "Branches are counted from the lowest at each wavevector.", "The phonons' mesh has 1,089 wavevectors, and a listed mode's share of the heat is that of all its equivalent wavevectors together. The modes nearest Γ also stand for the longer waves that the mesh misses, so their shares, and those of the lowest frequencies, depend on the mesh.", "Tunnelling between branches is in the conductivity, and is left out of the shares of the heat and of the medians.", "The heat capacity and the diffusivity too are the vibrations' alone.", "Wavevectors q are in the reciprocal axes of the conventional cell.", "The values leave out spin–orbit coupling.", "The remaining notes are on the crystal's structure and ground state.", "The magnetic orders were compared without spin–orbit coupling, which is strong on Ru, and can change which is lowest.", "r²SCAN can choose the wrong magnetic order, or give one to a crystal that really has none."], "caution": "Some of these results are doubtful; see the notes after them.", "values": {"conductivity_W_per_m_K": 2.6, "conductivity_by_axis_W_per_m_K": {"a": 3.1, "b": 3.1, "c": 1.6}, "isotopically_pure_conductivity_W_per_m_K": 2.6, "conductivity_in_100_nm_grains_W_per_m_K": 2.2, "conductivity_by_axis_within_one_100_nm_grain_W_per_m_K": {"a": 2.6, "b": 2.6, "c": 1.3}, "frequency_below_which_heat_is_carried_in_100_nm_grains_cm-1": {"50%": 72, "90%": 186}, "percent_of_heat_by_the_lowest_three_branches_in_100_nm_grains": 77, "lattice_thermal_diffusivity_mm2_per_s": 0.96, "isochoric_heat_capacity_MJ_per_m3_K": 2.7, "heat_carriers": {"median_free_path_nm": 12, "median_speed_km_per_s": 2.8, "median_lifetime_ps": 4.0, "percent_of_heat_capacity_that_carries_half_the_heat": 1.0}, "frequency_below_which_heat_is_carried_cm-1": {"50%": 67, "90%": 172}, "percent_of_heat_by_frequency_cm-1": {"0 to 50": 30, "50 to 100": 48, "100 to 150": 8, "150 to 200": 6, "200 to 250": 1, "250 to 300": 2, "over 300": 4}, "percent_of_heat_by_branch": {"1": 20, "2": 24, "3": 37, "4": 2, "5": 2, "6": 2, "7 to 27": 13}, "modes_that_carry_the_most_heat": [{"branch": 3, "at": "q = (1/11, 0, 0)", "equivalent_wavevectors": 6, "frequency_cm-1": 44, "speed_km_per_s": 6.5, "lifetime_ps": 14, "percent_of_heat": 8.6}, {"branch": 3, "at": "q = (1/11, 0, 1/9)", "equivalent_wavevectors": 12, "frequency_cm-1": 51, "speed_km_per_s": 5.7, "lifetime_ps": 5.9, "percent_of_heat": 5.0}, {"branch": 2, "at": "q = (1/11, 0, 1/9)", "equivalent_wavevectors": 12, "frequency_cm-1": 29, "speed_km_per_s": 2.8, "lifetime_ps": 15, "percent_of_heat": 3.0}, {"branch": 3, "at": "q = (0, 0, 1/9)", "equivalent_wavevectors": 2, "frequency_cm-1": 31, "speed_km_per_s": 4.3, "lifetime_ps": 29, "percent_of_heat": 3.0}, {"branch": 3, "at": "q = (1/11, 1/11, 0)", "equivalent_wavevectors": 6, "frequency_cm-1": 75, "speed_km_per_s": 6.1, "lifetime_ps": 6.9, "percent_of_heat": 2.9}, {"branch": 1, "at": "q = (1/11, 0, 1/9)", "equivalent_wavevectors": 12, "frequency_cm-1": 26, "speed_km_per_s": 3.2, "lifetime_ps": 10, "percent_of_heat": 2.8}, {"branch": 3, "at": "q = (2/11, 0, 1/9)", "equivalent_wavevectors": 12, "frequency_cm-1": 88, "speed_km_per_s": 5.5, "lifetime_ps": 3.5, "percent_of_heat": 2.1}, {"branch": 3, "at": "q = (2/11, −1/11, 1/9)", "equivalent_wavevectors": 6, "frequency_cm-1": 72, "speed_km_per_s": 5.1, "lifetime_ps": 6.3, "percent_of_heat": 1.7}], "heat_capacity_weighted_anharmonic_linewidth_percent_of_frequency": 5.4, "cubic_forces_at_classical_thermal_displacements_percent_of_harmonic": 22, "four_phonon_percent_of_heat_carrying_phonons_scattering": 7, "tunnelling_percent_of_conductivity": 17}, "structure": {"cell": {"a": 5.241, "c": 5.361}, "sites": [["Sr", "1a", 0, 0, 0], ["Ru", "1d", "1/3", "2/3", 0.5], ["Te", "1f", "2/3", "1/3", 0.5], ["O", "6l", 0.3829, 0.0069, 0.7036]], "relaxed_in": "r²SCAN", "starting_structure": "a calculated one from the Alexandria database"}, "ground_state": {"method": "r²SCAN", "program": "dft", "energy_above_hull_meV_per_atom": 0, "magnetic_order": "antiferromagnetic", "kind_of_order_is_decided_in_this_method": false}, "notes_on_the_results": {"notes": ["The conductivity would be 6% higher without four-phonon scattering, and unchanged in the relaxation-time approximation.", "Our own correction for the longest sound waves, which phono3py's mesh samples poorly, gives 10% of the conductivity.", "The grains' walls are taken to scatter every phonon. The conductivity in grains includes 0.43 W/(m K) of tunnelling, which was calculated again with the walls' scattering added to the modes' widths. The values by axis within one grain include tunnelling.", "Tunnelling isn't calculated again for the mean values without four-phonon scattering and with one isotope of each element, but is held at 0.43 W/(m K).", "By the fitted force constants, the lowest optical mode at Γ is 125 cm⁻¹, moving the atoms mostly perpendicular to c, with 78% of its kinetic energy on Sr; and the lowest mode of the waves that double the cell, at L, is 57 cm⁻¹, moving the atoms mostly perpendicular to c, with 36% of its kinetic energy on Sr, 25% on Te, 20% on O and 18% on Ru. A mode can be low because its atoms are heavy, so these shares needn't show which atom is held most loosely.", "At 600 K its phonons are strongly damped. Heat then also shifts their frequencies, which is left out, and can change the value by a third or more.", "A separate calculation of its harmonic spectrum, by frozen waves, found no imaginary mode at its own wavevectors.", "The remaining notes are on the crystal's structure and ground state.", "The magnetic order is undecided, since the lowest states are too close to rank with confidence.", "The gap depends on the order: in r²SCAN and on the same k-points, another state, with a net moment of 2.0 μB per formula unit, has a gap that is 0.10 eV narrower.", "Without a U, the gap in r²SCAN of a compound with moments on an open d shell can be several times too narrow."]}, "run_times": {"this_property": ["Drawing of randomly displaced supercells: 2 s on 4 vCPUs (Intel Xeon).", "r²SCAN single point, 82 runs (spin-polarised): from 17 s (54 atoms, 2×2×2 k-mesh) to 89 s (90 atoms, 12 k-points) on 16 vCPUs (AMD EPYC), summing to 66 min.", "PBEsol+U single point, 5 runs (18 atoms, spin-polarised): from 11 s (32 k-points, light settings) to 33 s (196 k-points) on 4 vCPUs (AMD EPYC), summing to 86 s.", "PBEsol+U search for the lowest filling of the orbitals, 2 runs (18 atoms, 12 k-points, spin-polarised, light settings): 7 to 49 s each on 4 vCPUs (AMD EPYC).", "PBEsol+U relaxation (18 atoms, 48 k-points, spin-polarised, 5 steps): 23 s on 4 vCPUs (AMD EPYC).", "PBEsol+U single point with band energies, 3 runs (18 atoms, 196 k-points, spin-polarised): from 13 s (bands at 20 k-points) to 21 s (bands at 42 k-points) on 16 vCPUs (AMD EPYC), summing to 49 s.", "PBEsol+U DFPT permittivity and Born charges with their ground state (18 atoms, 108 k-points, further k-points of its own for the field's response, spin-polarised): 35 s on 16 vCPUs (AMD EPYC).", "phono3py and FourPhonon, phonon Boltzmann transport with three-phonon scattering and randomly sampled four-phonon processes, after a fit of force constants to given forces (9 atoms, 1,089 three-phonon q-points): 5.0 min on 16 vCPUs (AMD EPYC).", "Together these used 19 vCPU-hours."]}}